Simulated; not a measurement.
{"formula": "KSrPTe4", "space_group": "P2_1/m", "property": "electric field gradients and quadrupole couplings", "method": {"name": "r²SCAN+rVV10", "program": "dft", "known_error": "In our tests on 74 crystals, 83 quadrupole couplings of various elements lay typically 10% from the measured ones, and within 25% four times in five, though small ones can be far off."}, "notes": ["The gradients are for atoms at rest. Vzz is the tensor's principal value of largest size. A coupling is the size of eQVzz/h, for the isotope's tabulated quadrupole moment Q (Stone, IAEA, INDC(NDS)-0833, 2021). A site's number counts its element's sites in the structure's order.", "Spin–orbit coupling is left out, which can move the gradients at and beside Te. In our tests it moved some heavy elements' by next to nothing, and Bi's in Bi₂Se₃ by over half.", "The remaining notes are on the crystal's structure and ground state.", "Without spin–orbit coupling, a narrow gap in r²SCAN+rVV10 of a compound of Sb, Te, Hg or Tl can be too wide as well as too narrow."], "caution": "Some of these results are doubtful; see the notes after them.", "values": {"sites": {"K": {"Vzz_1e21_V_per_m2": 0.97, "asymmetry": 0.61, "Vzz_axis": "at 64° to its shortest bond (to Te)", "isotope": "39K", "quadrupole_coupling_size_MHz": 1.41, "highest_NQR_line_MHz": 0.747}, "Sr": {"Vzz_1e21_V_per_m2": -2.57, "asymmetry": 0.9, "isotope": "87Sr", "quadrupole_coupling_size_MHz": 19.0, "highest_NQR_line_MHz": 2.95}, "P": {"Vzz_1e21_V_per_m2": -1.17, "asymmetry": 0.72}, "Te1": {"Vzz_1e21_V_per_m2": 77.8, "asymmetry": 0.03}, "Te2": {"Vzz_1e21_V_per_m2": 75.4, "asymmetry": 0.07}, "Te3": {"Vzz_1e21_V_per_m2": 80.6, "asymmetry": 0.03}}}, "structure": {"cell": {"a": 7.531, "b": 7.541, "c": 9.318, "beta": 106.88}, "sites": [["K", "2e", 0.2547, 0.25, 0.0625], ["Sr", "2e", 0.2412, 0.25, 0.5566], ["P", "2e", 0.794, 0.25, 0.6936], ["Te", "2e", 0.6021, 0.25, 0.8652], ["Te", "2e", 0.6153, 0.25, 0.426], ["Te", "4f", 0.0048, -0.0057, 0.7406]], "relaxed_in": "r²SCAN+rVV10", "starting_structure": "a guess, made by putting other elements into a structure that a learned potential had relaxed, and scaling its cell"}, "ground_state": {"method": "r²SCAN+rVV10", "program": "dft", "energy_above_hull_meV_per_atom": 96, "magnetic_order": "none"}, "notes_on_the_results": {"notes": ["Where the asymmetry is near 1, Vzz's sign and axis say little."]}, "run_times": {"this_property": ["r²SCAN+rVV10 single point with electric field gradients (14 atoms, 80 k-points): 7 s on 16 vCPUs (AMD EPYC)."]}}